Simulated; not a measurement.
{"formula": "Tl2HgSnSe4", "space_group": "I-42m", "property": "surface energy and band edges", "of": {"face": "(1 0 0)", "termination": "2 Se, with Tl2HgSn at 1.40 Å beneath it as cut"}, "method": {"name": "r²SCAN+rVV10 on a slab, with HSE06 for the band edges that are marked so", "program": "dft", "known_error": "In our tests on ten faces, ionisation energies were on average 0.4 eV off in HSE06 and 0.8 in r²SCAN, and up to 1.1 and 1.7 too low (MgO), and seven faces' affinities 0.3 and 0.4 eV off on average, and up to 0.9 and 1.2; the surface energy is untested."}, "notes": ["The cut breaks 14.4 Tl–Se (3.37 to 3.50 Å) bonds per nm², for the two new faces together.", "The slab is bare and stoichiometric. A learned potential (PET-OMat) chose its cut and starting positions, from which r²SCAN+rVV10 relaxed it, with its middle held. A reconstruction may have been missed.", "The remaining notes are on the crystal's structure and ground state.", "Without spin–orbit coupling, a narrow gap in r²SCAN+rVV10 of a compound of Sb, Te, Hg or Tl can be too wide as well as too narrow."], "structure": {"cell": {"a": 8.029, "c": 6.931}, "sites": [["Tl", "4c", 0, 0.5, 0], ["Hg", "2a", 0, 0, 0], ["Sn", "2b", 0, 0, 0.5], ["Se", "8i", 0.1749, 0.1749, 0.2681]], "relaxed_in": "r²SCAN+rVV10", "starting_structure": "a calculated one from the Materials Project", "slab": {"atoms": 40, "thickness_A": 20.1, "surface_cell": {"a": 6.93, "b": 8.03, "gamma": 90.0}}}, "values": {"surface_energy_J_per_m2": 0.32, "ionisation_energy_eV": 5.34, "electron_affinity_eV": 4.53, "ionisation_energy_hse06_eV": 5.48, "electron_affinity_hse06_eV": 4.34, "gap_at_face_eV": 0.81, "tensile_surface_stress_averaged_over_directions_N_per_m": 0.2, "outer_atoms_move_out_from_slab_middle_A": {"Se": -0.02}}, "ground_state": {"method": "r²SCAN+rVV10", "program": "dft", "energy_above_hull_meV_per_atom": 0, "magnetic_order": "none"}, "notes_on_the_results": {"notes": ["The values leave out spin–orbit coupling, which takes the crystal's gap from 0.81 to 0.72 eV, and can move both band edges."]}, "run_times": {"this_property": ["The learned potential PET-OMat, first guess at the structure, which DFT may not use (8 atoms): 7 s on 4 vCPUs (AMD EPYC).", "The learned potential PET-OMat, screening and relaxations of candidate slabs, 4 runs (at most 128 atoms): from 65 s (1 face) to 6.2 min (12 faces) on 16 vCPUs (AMD EPYC), summing to 14 min.", "r²SCAN+rVV10 relaxation in a fixed cell, 2 runs (24 atoms, cell with vacuum): 27 s (12 k-points, 5 steps) and 66 s (16 k-points, 6 steps) on 16 vCPUs (AMD EPYC).", "r²SCAN+rVV10 single point, 3 runs (cell with vacuum): from 23 s (24 atoms, 20 k-points) to 2.4 min (56 atoms, 15 k-points) on 16 vCPUs (AMD EPYC), summing to 3.4 min.", "r²SCAN+rVV10 single point, 4 runs (8 atoms): from 22 s (150 k-points) to 3.0 min (1,040 k-points) on 4 vCPUs, summing to 4.8 min.", "r²SCAN+rVV10 single point (56 atoms, 40 k-points, cell with vacuum): 9 s on one H100 GPU.", "r²SCAN+rVV10 relaxation in a fixed cell (32 atoms, 16 k-points, cell with vacuum, 6 steps): 1.9 min on 4 vCPUs (AMD EPYC 9R45).", "r²SCAN+rVV10 relaxation in a fixed cell (40 atoms, 12 k-points, cell with vacuum, 6 steps): 63 s on 16 vCPUs (Intel Xeon).", "r²SCAN+rVV10 single point, 7 runs: from 24 s (32 atoms, 25 k-points, cell with vacuum) to 7.3 min (64 atoms, 35 k-points, cell with vacuum) on 16 vCPUs, summing to 24 min.", "r²SCAN+rVV10 single point, 3 runs: from 17 s (24 atoms, 6 k-points, cell with vacuum) to 28 s (24 atoms, 9 k-points, cell with vacuum) on 4 vCPUs (AMD EPYC), summing to 65 s.", "r²SCAN+rVV10 single point with band energies, 2 runs: 4 s (8 atoms, 4×4×4 k-mesh, bands at 1 k-point) and 3.6 min (32 atoms, 25 k-points, bands at 20 k-points, cell with vacuum) on 4 vCPUs.", "r²SCAN+rVV10 single point with band energies (40 atoms, 20 k-points, bands at 16 k-points, cell with vacuum): 96 s on 16 vCPUs (Intel Xeon).", "HSE06 single point with band energies (8 atoms, 4×4×4 k-mesh, bands at 2 k-points): 45 s on 16 vCPUs (AMD EPYC).", "HSE06 single point, 2 runs (24 atoms, cell with vacuum): 2.0 min (9 k-points) and 2.1 min (6 k-points) on 16 vCPUs (Intel Xeon).", "r²SCAN+rVV10 single point with band energies (8 atoms, 5×5×5 k-mesh, bands at 1 k-point): 14 s on 4 vCPUs (Intel Xeon Platinum 8488C).", "Together these used 14 vCPU-hours and 9 s of an H100.", "These runs were for 5 cuts of its faces together."]}}